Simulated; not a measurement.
{"formula": "SrSnS2", "space_group": "Pmn2_1", "property": "relaxed structure and formation energy", "method": {"name": "r²SCAN+rVV10", "program": "dft"}, "notes": ["A learned potential took the relaxation's first steps, and DFT finished it. No distortion of lower symmetry was looked for, except any that an order of spins or orbitals brings, so the crystal may be unstable against one.", "The values with spin–orbit coupling rest on a further run, with no atom moved. All the others leave it out.", "The hull is built from a list of measured and predicted phases of these elements, in the same method. Most of those were relaxed by a learned potential and then loosely by DFT, which in a few left the potential's cell as it was.", "A label such as S1 counts that element's sites, in the structure's order.", "The formation energy is relative to fcc Sr (ferromagnetic in r²SCAN+rVV10, unlike the real metal; the moments lower that metal by about 8 meV per Sr atom), grey Sn and orthorhombic S₈."], "caution": "Some of these results are doubtful; see the notes after them.", "values": {"formation_energy_eV_per_atom": -1.447, "energy_above_hull_meV_per_atom": 65, "cohesive_energy_eV_per_atom": 4.34, "band_gap_eV": 0.83, "gap_is_direct": false, "least_direct_gap_eV": 0.85, "density_g_per_cm3": 4.29, "volume_Å3_per_atom": 26.2, "magnetic_order": "none", "formation_energy_with_spin_orbit_eV_per_atom": -1.441, "band_gap_with_spin_orbit_eV": 0.8, "least_direct_gap_with_spin_orbit_eV": 0.82, "dimensions_of_bonding": 3, "is_polar": true, "nearest_neighbours_Å": {"Sn–S": 2.73, "Sr–S": 2.96}, "neighbours": {"Sr": "6 S at 2.96 to 3.03 Å [SrS₆ octahedron, angles 85 to 97°]", "Sn": "6 S at 2.73 to 3.24 Å [SnS₆ octahedron, uneven bonds, angles 80 to 99°]", "S1": "5 Sn (2 at 2.73, 1 at 2.93 and 2 at 3.24 Å) and 1 Sr at 2.99 Å", "S2": "1 Sn at 2.96 Å and 5 Sr (2 at 2.96, 2 at 2.98 and 1 at 3.03 Å)"}, "lowest_mixture_of_other_formulas": [{"formula": "SnS", "space_group": "Pnma", "share_of_atoms": 0.5, "formation_energy_eV_per_atom": -0.522, "structure_is_from": "the Materials Project"}, {"formula": "SrS", "space_group": "Fm-3m", "share_of_atoms": 0.5, "formation_energy_eV_per_atom": -2.489, "structure_is_from": "the Materials Project"}], "energy_above_that_mixture_meV_per_atom": 58}, "structure": {"cell": {"a": 4.156, "b": 11.853, "c": 4.254}, "sites": [["Sr", "2a", 0, 0.13, 0], ["Sn", "2a", 0, 0.6248, -0.0133], ["S", "2a", 0, 0.3798, 0.9012], ["S", "2a", 0, 0.8746, 0.0031]], "relaxed_in": "r²SCAN+rVV10", "before_relaxation": {"source": "a calculated one from the Open Quantum Materials Database", "space_group": "Pmn2_1", "cell": {"a": 4.193, "b": 11.949, "c": 4.267}, "sites": [["Sr", "2a", 0, 0.1294, 0], ["Sn", "2a", 0, 0.6241, 0.0034], ["S", "2a", 0, 0.3791, 0.9329], ["S", "2a", 0, 0.874, 0.0028]]}}, "notes_on_the_results": {"notes": ["Through its 6 S, Sr shares edges with 8 Sr and 4 Sn, and corners with 4 Sr (Sr–S–Sr 178°) and 2 Sn. Through its 6 S, Sn shares edges with 4 Sr and 8 Sn, and corners with 2 Sr and 4 Sn (Sn–S–Sn 170°).", "The crystal lies 65 meV per atom above another structure of this formula, one built by analogy with a form of BaSnS₂, in space group P2_1/c. That structure has a formation energy of −1.512 eV per atom and 26.0 Å³ per atom, and is listed with 16 atoms in its primitive cell. On its own mesh of k-points, that structure's gap is 1.7 eV in r²SCAN+rVV10.", "No moments survive from a start with parallel spins.", "The band gap is indirect, from a point near k = (0, 0.5, 0.46) to a point near k = (0, 0, 0.46). At their nearest, the two edges' k-points lie 0.27 Å⁻¹ apart. The least direct gap lies at a point near k = (0, 0.5, 0.46). Here k is in the reciprocal axes of the conventional cell.", "At its size, the gap in r²SCAN+rVV10 is typically 20 to 40% too narrow, by our tests, and can be under half the real one."], "on_the_method": {"known_error": "On compounds with a large volume per atom in our tests, it missed measured formation enthalpies by 0.06 eV per atom and volumes by 1.7% on average. Its competing phases and elements may have used any of our builds. Put on one zero, their energies agreed within 0.13 meV per atom in nine of ten, but about one magnetic run in fifty ended in another state."}}, "run_times": {"relaxation_and_ground_state": ["The learned potential PET-MAD, first guess at the structure, which DFT may not use (8 atoms): 10 s on 4 vCPUs (AMD EPYC).", "r²SCAN+rVV10 single point, 2 runs (8 atoms): 9 s (60 k-points) and 12 s (50 k-points, spin-polarised) on 4 vCPUs.", "r²SCAN+rVV10 relaxation (8 atoms, 50 k-points, 8 steps): 17 s on 4 vCPUs (AMD EPYC).", "r²SCAN+rVV10 relaxation (8 atoms, 196 k-points, 8 steps): 29 s on 16 vCPUs (Intel Xeon).", "r²SCAN+rVV10 single point with band energies (8 atoms, 120 k-points, bands at 142 k-points): 8 s on 16 vCPUs (AMD EPYC).", "r²SCAN+rVV10 single point with band energies, 3 runs (8 atoms, 120 k-points): from 10 s (bands at 10 k-points) to 16 s (bands at 44 k-points) on 4 vCPUs (AMD EPYC), summing to 40 s.", "r²SCAN+rVV10+SOC single point with band energies (8 atoms, 60 k-points, bands at 15 k-points): 8 s on 16 vCPUs (AMD EPYC).", "Together these used 18 vCPU-minutes."]}}